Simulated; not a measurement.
{"formula": "TiAg9", "space_group": "C2/m", "property": "electric field gradients and quadrupole couplings", "method": {"name": "r²SCAN", "program": "dft", "known_error": "In our tests on 74 crystals, none a known magnet or with a U, 83 quadrupole couplings lay typically 10% from the measured ones, but small ones can be far off, and in four salts with nearly degenerate d orbitals Fe's Mössbauer splittings were mostly 1.6 to 3 times too large."}, "notes": ["The gradients are for atoms at rest. Vzz is the tensor's principal value of largest size. A coupling is the size of eQVzz/h, for the isotope's tabulated quadrupole moment Q (Stone, IAEA, INDC(NDS)-0833, 2021). A site's number counts its element's sites in the structure's order.", "The gradients are those of the magnetic state, whose order, uneven filling of the orbitals or slight distortion can give a site a gradient or an asymmetry that the structure's symmetry forbids. Where it makes a site's atoms differ, the largest is given. An NQR line leaves out the hyperfine field of that order, which would split it.", "The remaining notes are on the crystal's structure and ground state.", "r²SCAN can give a metal moments that are too large, or that the real one lacks, and can choose the wrong order."], "caution": "Some of these results are doubtful; see the notes after them.", "values": {"sites": {"Ti": {"Vzz_1e21_V_per_m2": 2.44, "asymmetry": 0.55, "Vzz_axis": "at 43° to its shortest bond (to Ag)", "isotope": "49Ti", "quadrupole_coupling_size_MHz": 14.5, "highest_NQR_line_MHz": 3.02}, "Ag1": {"Vzz_1e21_V_per_m2": -1.08, "asymmetry": 0.06}, "Ag2": {"Vzz_1e21_V_per_m2": 1.8, "asymmetry": 0.46}, "Ag3": {"Vzz_1e21_V_per_m2": 1.66, "asymmetry": 0.72}, "Ag4": {"Vzz_1e21_V_per_m2": -2.55, "asymmetry": 0.6}, "Ag5": {"Vzz_1e21_V_per_m2": 1.58, "asymmetry": 0.76}}}, "structure": {"cell": {"a": 9.136, "b": 4.058, "c": 9.286, "beta": 90.67}, "sites": [["Ti", "2a", 0, 0, 0], ["Ag", "2d", 0, 0.5, 0.5], ["Ag", "4i", 0.1007, 0, 0.2996], ["Ag", "4i", 0.2001, 0, 0.6006], ["Ag", "4i", 0.2995, 0, 0.9028], ["Ag", "4i", 0.4031, 0, 0.1991]], "relaxed_in": "r²SCAN", "starting_structure": "a guess, made by putting other elements into a structure that a learned potential had relaxed, and scaling its cell"}, "ground_state": {"method": "r²SCAN", "program": "dft", "energy_above_hull_meV_per_atom": 56, "magnetic_order": "antiferromagnetic"}, "notes_on_the_results": {"notes": ["At Ag1, Ag2, Ag3, Ag4 and Ag5, a coarser mesh of k-points may change the gradient by up to a quarter, or by 0.04 × 10²¹ V/m² where it is small.", "The remaining notes are on the crystal's structure and ground state.", "A non-collinear magnetic order, of which none was calculated, is likely to be lower."]}, "run_times": {"this_property": ["r²SCAN single point with electric field gradients (20 atoms, 616 k-points, spin-polarised): 2.9 min on 32 vCPUs (AMD EPYC).", "r²SCAN single point with electric field gradients (20 atoms, 288 k-points, spin-polarised): 2.2 min on 16 vCPUs (AMD EPYC).", "Together these used 2.1 vCPU-hours."]}}